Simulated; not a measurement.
{"formula": "CrZn2Ga", "space_group": "P4/mmm", "property": "magnetic moments under pressure", "method": {"name": "r²SCAN, from cells of slightly less and more volume with the shape and atoms relaxed, at 0 K", "program": "dft", "known_error": "In our tests of r²SCAN on three strongly magnetic metals, the net moment's fall with pressure was within 12% of the measured one in two of them, but three times too small in YFe₂, and in 29 crystals whose d ln m/d ln V was 1 or more, another meta-GGA found no magnetic order in half, and typically differed by a factor of two in the rest."}, "notes": ["The remaining notes are on the crystal's structure and ground state.", "r²SCAN puts the magnetic metals Cr, Fe and Co too low in energy beside many of their compounds, so one that has been made can seem unstable, most of all where that element is among its competing phases.", "r²SCAN can give a metal moments that are too large, or that the real one lacks, and can choose the wrong order."], "caution": "The crystal's structure or ground state is in some doubt; see the notes after the results.", "structure": {"cell": {"a": 3.828, "c": 3.908}, "sites": [["Cr", "1a", 0, 0, 0], ["Zn", "2e", 0, 0.5, 0.5], ["Ga", "1c", 0.5, 0.5, 0]], "relaxed_in": "r²SCAN", "starting_structure": "a calculated one from the Alexandria database"}, "values": {"log_moment_slope_with_log_volume": 0.82, "hydrostatic_bulk_modulus_GPa": 96.8}, "ground_state": {"method": "r²SCAN", "program": "dft", "energy_above_hull_meV_per_atom": 37, "magnetic_order": "antiferromagnetic"}, "notes_on_the_results": {"notes": ["With 2% less and more volume (steps of 0.02 in ln V), and the shape and atoms relaxed, in the same magnetic order, the pressure changes by +2.02 and −1.85 GPa, which is a bulk modulus of 96.8 GPa. Each 1% of volume changes a by 0.33% and c by 0.33%.", "The integral of the spin density's size, which is 0.98 μB per atom, changes by −1.70% when squeezed and by +1.58% when stretched, so d ln m/d ln V is 0.82.", "The remaining notes are on the crystal's structure and ground state.", "In its magnetic order, a distortion strains the crystal by up to 0.3%, which is averaged out in the structure that is given."]}, "run_times": {"this_property": ["r²SCAN relaxation in a fixed cell, 6 runs (8 atoms, 800 k-points, spin-polarised, 1 step): 10 to 16 s each on 16 vCPUs (Intel Xeon), summing to 70 s."]}}